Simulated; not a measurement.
{"formula": "WMoSe2S2", "space_group": "P-6m2", "property": "band gap", "method": {"name": "HSE06, without phonons or spin–orbit coupling, but for the values that name the coupling", "program": "dft", "known_error": "In our tests on 27 semiconductors to which it gave under 1 eV, HSE06 missed the measured gap by 0.2 eV on average."}, "notes": ["The change that spin–orbit coupling makes to the gap is from HSE06 made self-consistent with it.", "In our tests on 16 gaps under 4 eV, HSE06 with the coupling was 0.2 eV narrower than measured on average, and it can be 1 eV narrower in an ionic crystal."], "caution": "The crystal's structure or ground state is in some doubt; see the notes after the results.", "structure": {"cell": {"a": 3.236, "c": 12.781}, "sites": [["W", "1a", 0, 0, 0], ["Mo", "1d", "1/3", "2/3", 0.5], ["Se", "2h", "1/3", "2/3", 0.1321], ["S", "2g", 0, 0, 0.3798]], "relaxed_in": "r²SCAN+rVV10", "starting_structure": "a calculated one from the Alexandria database"}, "values": {"band_gap_eV": 0.89, "gap_type": "direct", "valence_top_at": "K", "conduction_bottom_at": "K", "least_direct_gap_eV": 0.89, "band_gap_with_spin_orbit_eV": 0.6, "least_direct_gap_with_spin_orbit_eV": 0.6}, "measured": ["Measured on MoW(SeS)2 (alloy, P63/mmc): optical gap 1.74 eV (nanostructure, UV-Vis absorbance)."], "ground_state": {"method": "r²SCAN+rVV10", "program": "dft", "energy_above_hull_meV_per_atom": 44, "band_gap_eV": 0.58, "band_gap_with_spin_orbit_eV": 0.43, "magnetic_order": "none"}, "notes_on_the_results": {"notes": ["The valence bands are as high at Γ, to within 0.01 eV.", "The remaining notes are on the crystal's structure and ground state.", "Another structure of this formula, one from the Materials Project in space group P3m1, lies 13 meV per atom below the crystal."]}, "run_times": {"this_property": ["HSE06 single point with band energies, 2 runs (6 atoms): 8 s (50 k-points, bands at 1 k-point) and 36 s (243 k-points, bands at 3 k-points) on 16 vCPUs (Intel Xeon).", "HSE06 single point (6 atoms, 243 k-points): 28 s on 16 vCPUs (Intel Xeon).", "HSE06+SOC single point with band energies (6 atoms, 50 k-points, bands at 1 k-point): 55 s on 16 vCPUs (Intel Xeon).", "Together these used 34 vCPU-minutes."]}}